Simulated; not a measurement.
{"subject": "Diffusion of one Fe adatom on Mo(100)", "series": ["Adatoms on Mo(100), in which the adatom changes", "Fe adatoms on metals' bcc (100) faces, in which the substrate's metal changes"], "substrate": "The cell has Mo₉₆ and one adatom, in 12.52 × 12.52 Å at 90°, and is 23.3 Å high. It was cut from the bcc crystal (a = 3.130 Å in PBEsol), and its lowest 32 atoms are held. The clean slab was relaxed in each semilocal method, also from one random shake, which found nothing lower by over 0.02 eV. No other reconstruction was tried, whatever the real face does.", "method": {"PBEsol": "Plane-wave PAW in the DFT code, with a cutoff of 420 eV (the middle of a smooth one), 3 × 3 k-points centred on Γ, Gaussian smearing of 0.15 eV extrapolated to zero, and a dipole correction. Spin is collinear, with a free moment. Each site and saddle is converged to 0.03 eV/Å on DFT's own forces, and each saddle's DFT curvature along its path is negative or nearly zero, unless a doubt says otherwise. Forces had an SCF tolerance of 1e-6 eV an atom, which is looser than the default. Each energy had the default, and the program's search for lower electronic states. In a magnetic slab that search keeps the order of the slab's moments.", "r²SCAN+rVV10": "Converged in the same way at its own lattice constant (+0.4%), with a cutoff of 510 eV. PBEsol's points didn't give its barriers, so it had a search of its own, from those paths.", "RPBE": "Converged in the same way at its own lattice constant (+1.4%), with a cutoff of 420 eV. PBEsol's points didn't give its barriers, so it had a search of its own, from those paths.", "search": "The learned potential PET-OMat-S v1.0.0, corrected to this case's 85 PBEsol points, proposed the structures. From 9 unlike places it found 2 sites and traced 8 paths between sites, and 6 exchanges with one surface atom, of which DFT followed the lowest if it came within about 0.6 eV of the hops. Every energy here is DFT's, but which sites a saddle joins, and the stability of each point in other directions, rest on that corrected potential.", "left_out": "The energies have no zero-point or thermal part, and no spin–orbit coupling. The cell is neutral, and the surface has no defects but those named."}, "known_errors": ["Against 87 measured barriers on flat faces, mostly of metals, r²SCAN+rVV10's median error is 26% (0.08 eV), more often too high than too low, which misses our mark of 20%. Between cases that share an adatom or a substrate and differ by over 0.1 eV, it has the right order in 169 of 186 pairs, with a mean error of 47% of the mean difference. The measurements have errors too, and those of different laboratories sometimes differ severalfold. On the 67 that all three have, the median errors are 25% in r²SCAN+rVV10, 26% in PBEsol and 19% in RPBE.", "Against 26 measured adsorption energies of metal atoms, nearly all on metals, r²SCAN+rVV10's median error is 26% (0.53 eV; always guessing the measured median gives 15%), and it binds too strongly in 21. That misses our mark of 10%.", "A harder search from other starts, begun on another potential, was made for 24 random cases of this sort. It changed none of 31 barriers by over 0.03 eV, and 2 more had a value in only one of the searches. Rearranged structures are only met by chance, and it met one over 0.1 eV below the usual search's lowest in 1 of those cases. In one its lowest site was 1.6 eV (20%) higher.", "In 15 random cases on flat metals, two more layers with a finer k-mesh and more vacuum changed barriers by a mean of 0.01 eV (2% of their mean size) and at most 0.03 eV, and adsorption energies by a mean of 0.04 eV (1% or less of their mean size) and at most 0.14 eV. In 1 case the larger cell gave no barrier. In one more the two cells' lowest sites were unlike structures, 2.8 eV apart.", "In 11 random cases on flat metals, a wider cell changed barriers by a mean of 0.01 eV (3% of their mean size) and at most 0.07 eV, and adsorption energies by a mean of 0.04 eV (1% of their mean size) and at most 0.11 eV. In one more the two cells' lowest sites were unlike structures, 1.1 eV apart."], "meanings": "An adsorption energy is from the clean slab and the free atom, and is negative where the atom binds. A barrier for hopping is the highest saddle on the lowest route that was found from the adatom's lowest site to a copy of it, less that site's energy. A structure counts as rearranged, and not as a site, if an atom of the slab has left its place, or if the adatom lies over 2 Å below where it would touch the slab from above (by covalent radii). In an exchange the adatom takes a surface atom's place, and that atom becomes the adatom. Its barrier also counts from the lowest site.", "doubts": ["Some of these results are doubtful; see the notes after them."], "energies_eV": {"barrier for hopping, in the easiest direction": {"PBEsol": 0.969, "r²SCAN+rVV10": 0.983, "RPBE": 0.963}, "barrier for hopping, in any other direction": {"PBEsol": 1.328, "r²SCAN+rVV10": 0.983, "RPBE": 1.043}, "barrier for exchange with a surface atom": {"PBEsol": 1.09, "r²SCAN+rVV10": 1.302, "RPBE": 1.131}, "adsorption energy": {"PBEsol": -5.41, "r²SCAN+rVV10": -4.559, "RPBE": -4.081}}, "agreement_between_methods": ["The barrier for hopping spans 0.020 eV among these 3 methods, or 2% of their mean size.", "The adsorption energy spans 1.329 eV among these 3 methods, or 28% of their mean size.", "Of the easiest hop and exchange, the easiest hop is lower in PBEsol, r²SCAN+rVV10 and RPBE.", "They agree on the sign of each energy that more than one of them gives."], "rates_per_second": {"about": "At 25, 100, 250 and 400 °C, for crossing one copy of that saddle from the site that its barrier counts from, by transition-state theory with no tunnelling or recrossing. Every method takes PBEsol's prefactors, which treat the adatom alone, on a held slab, as a quantum harmonic oscillator. The prefactors haven't been checked against measurements, and an error of 0.1 eV in a barrier changes a rate 49-fold at 25 °C and 5.6-fold at 400 °C.", "hopping, in the easiest direction": {"prefactor": "3.6e12, 3.6e12, 3.6e12, 3.6e12 (from vibrations of 4.3, 4.4 and 5.2 THz at the site, and 4.3 and 6.4 THz across the saddle)", "PBEsol": "1.5e-4, 2.9e-1, 1.7e3, 2.0e5", "r²SCAN+rVV10": "8.7e-5, 1.9e-1, 1.2e3, 1.6e5", "RPBE": "1.9e-4, 3.5e-1, 1.9e3, 2.2e5", "fastest_over_slowest": "2.2, 1.9, 1.6, 1.4"}, "hopping, in any other direction": {"prefactor": "4.3e12, 4.2e12, 4.2e12, 4.2e12 (from vibrations of 4.3, 4.4 and 5.2 THz at the site, and 4.0 and 5.9 THz across the saddle)", "PBEsol": "1.5e-10, 4.9e-6, 6.8e-1, 4.8e2", "r²SCAN+rVV10": "1.0e-4, 2.2e-1, 1.4e3, 1.8e5", "RPBE": "1.0e-5, 3.5e-2, 3.8e2, 6.5e4", "fastest_over_slowest": "6.8e5, 4.6e4, 2.1e3, 3.8e2"}, "exchange with a surface atom": {"prefactor": "3.6e12, 3.6e12, 3.6e12, 3.6e12 (assumed to be that for hopping in the easiest direction, so these rates may be tenfold off or more)", "PBEsol": "1.4e-6, 6.8e-3, 1.1e2, 2.5e4", "r²SCAN+rVV10": "3.5e-10, 9.3e-6, 1.0e0, 6.4e2", "RPBE": "2.7e-7, 1.9e-3, 4.6e1, 1.2e4", "fastest_over_slowest": "3.8e3, 7.3e2, 1.1e2, 39"}}, "routes_in_PBEsol": {"barrier for hopping, in the easiest direction": "On the corrected potential the route has 4 moves, of 0.0, 3.1, 3.1 and 0.0 Å, and advances by (-3.1, 3.1) Å. A move of under 0.3 Å is the surface's own rearrangement, such as a dimer's flip.", "barrier for hopping, in any other direction": "On the corrected potential the route has 4 moves, of 0.0, 3.1, 0.0 and 3.1 Å, and advances by (3.1, 3.1) Å. A move of under 0.3 Å is the surface's own rearrangement, such as a dimer's flip.", "barrier for exchange with a surface atom": "On the corrected potential the Mo atom that is pushed out ends 4.4 Å from where the adatom was."}, "sites_and_saddles_in_PBEsol": {"lowest site": {"place": "0.2 Å from a fourfold hollow", "nearest_neighbours_A": "2 Mo at 2.49, 2 Mo at 2.50, 1 Mo at 2.67", "height_over_the_clean_slab's_outermost_atom_A": 1.2, "most_displaced_atom_of_the_slab": "Mo, by 0.23 Å", "adatom's_Bader_charge_e": -0.37, "adatom's_Hirshfeld_moment_muB": 2.44, "cell's_moment_muB": 3.14, "change_in_the_work_function_eV": -0.01, "atoms_around_the_adatom_A": "Fe 0.00 0.00 0.00; Mo -1.55 -1.54 -1.18; Mo 1.55 1.55 -1.19; Mo 1.54 -1.58 -1.18; Mo -1.58 1.54 -1.18; Mo 0.00 0.01 -2.67; Mo 0.00 -3.12 -2.61; Mo -3.12 0.00 -2.61; Mo 3.14 0.01 -2.60; Mo 0.01 3.14 -2.60"}, "saddle of the hop in the easiest direction": {"energy_over_the_lowest_site_eV": 0.969, "place": "a bridge", "nearest_neighbours_A": "2 Mo at 2.25", "height_over_the_clean_slab's_outermost_atom_A": 0.88, "most_displaced_atom_of_the_slab": "Mo, by 0.42 Å", "adatom's_Bader_charge_e": -0.23, "adatom's_Hirshfeld_moment_muB": 2.05, "cell's_moment_muB": 2.36, "change_in_the_work_function_eV": 0.06, "adatom's_rough_share_of_the_motion_along_the_path": 0.9, "atoms_around_the_adatom_A": "Fe 0.00 0.00 0.00; Mo -0.02 -2.10 -0.80; Mo 0.02 2.10 -0.80; Mo -1.53 0.00 -2.24; Mo 1.53 0.00 -2.24; Mo 2.97 1.50 -0.88; Mo -2.97 -1.50 -0.88; Mo -3.01 1.50 -0.89; Mo 3.02 -1.50 -0.89; Mo 0.00 1.58 -3.87; Mo 0.00 -1.58 -3.87"}, "saddle of the hop in another direction": {"energy_over_the_lowest_site_eV": 1.328, "place": "a bridge", "nearest_neighbours_A": "2 Mo at 2.30", "height_over_the_clean_slab's_outermost_atom_A": 1.79, "most_displaced_atom_of_the_slab": "Mo, by 0.47 Å", "adatom's_Bader_charge_e": -0.16, "adatom's_Hirshfeld_moment_muB": 2.51, "cell's_moment_muB": 2.17, "change_in_the_work_function_eV": -0.13, "adatom's_rough_share_of_the_motion_along_the_path": 0.95, "atoms_around_the_adatom_A": "Fe 0.00 0.00 0.00; Mo 1.49 0.06 -1.75; Mo -1.51 -0.11 -1.73; Mo 0.03 1.60 -3.25; Mo 0.06 -1.58 -3.27; Mo -1.45 -2.86 -1.76; Mo 1.64 2.93 -1.79; Mo -1.46 3.12 -1.82; Mo 1.49 -3.19 -1.80"}, "saddle of the exchange": {"energy_over_the_lowest_site_eV": 1.09, "nearest_neighbours_A": "1 Mo at 2.26, 1 Mo at 2.30, 2 Mo at 2.61", "height_over_the_clean_slab's_outermost_atom_A": 0.35, "most_displaced_atom_of_the_slab": "Mo, by 1.51 Å, with its neighbours 1 Fe at 2.30, 1 Mo at 2.37, 2 Mo at 2.66 Å", "adatom's_Bader_charge_e": -0.33, "adatom's_Hirshfeld_moment_muB": 1.57, "cell's_moment_muB": 1.27, "change_in_the_work_function_eV": 0.08, "adatom's_rough_share_of_the_motion_along_the_path": 0.52, "atoms_around_the_adatom_A": "Fe 0.00 0.00 0.00; Mo 0.89 0.89 -1.88; Mo -1.62 -1.62 0.20; Mo 2.42 -0.92 -0.32; Mo -0.92 2.42 -0.32; Mo -2.27 0.72 -1.69; Mo 0.72 -2.27 -1.69; Mo 2.31 2.31 -0.39; Mo -0.77 -0.77 -3.36; Mo -2.42 -2.42 -1.89; Mo -0.63 -4.04 -0.29; Mo -4.04 -0.63 -0.29; Mo -0.77 2.37 -3.35; Mo 2.37 -0.77 -3.35"}, "end of the exchange": {"nearest_neighbours_A": "1 Mo at 2.49, 1 Mo at 2.54, 2 Mo at 2.58, 1 Mo at 2.68, 1 Mo at 2.90, 2 Mo at 2.91", "height_over_the_clean_slab's_outermost_atom_A": -0.11, "most_displaced_atom_of_the_slab": "Mo, by 2.76 Å, with its neighbours 2 Mo at 2.47, 1 Mo at 2.49, 1 Fe at 2.54, 1 Mo at 2.87 Å", "place": "in the place of the atom that it pushed out", "adatom's_Bader_charge_e": -0.19, "adatom's_Hirshfeld_moment_muB": 1.98, "cell's_moment_muB": 1.49, "change_in_the_work_function_eV": -0.25, "atoms_around_the_adatom_A": "Fe 0.00 0.00 0.00; Mo -1.46 -1.46 -1.40; Mo -1.46 -1.46 1.47; Mo 1.68 -1.46 -1.30; Mo -1.46 1.69 -1.30; Mo 1.67 1.67 -1.27; Mo 0.11 0.11 -2.89; Mo 0.03 -2.91 0.14; Mo -2.91 0.03 0.14; Mo 3.17 0.09 0.07; Mo 0.09 3.17 0.07; Mo -2.96 -2.96 0.17"}, "other site 1": {"energy_over_the_lowest_site_eV": 0.0, "place": "0.2 Å from a fourfold hollow", "nearest_neighbours_A": "2 Mo at 2.49, 2 Mo at 2.50, 1 Mo at 2.68", "height_over_the_clean_slab's_outermost_atom_A": 1.2, "most_displaced_atom_of_the_slab": "Mo, by 0.42 Å", "adatom's_Bader_charge_e": -0.37, "adatom's_Hirshfeld_moment_muB": 2.44, "cell's_moment_muB": 3.13, "change_in_the_work_function_eV": -0.01, "atoms_around_the_adatom_A": "Fe 0.00 0.00 0.00; Mo -1.55 -1.54 -1.19; Mo 1.55 1.55 -1.19; Mo 1.54 -1.57 -1.18; Mo -1.57 1.54 -1.18; Mo 0.01 0.01 -2.68; Mo 0.00 -3.12 -2.61; Mo -3.12 0.01 -2.61; Mo 3.14 0.01 -2.60; Mo 0.01 3.14 -2.60"}}, "in_the_other_searches": {"r²SCAN+rVV10": {"lowest site": {"place": "0.2 Å from a fourfold hollow", "nearest_neighbours_A": "1 Mo at 2.56, 2 Mo at 2.58, 1 Mo at 2.62, 1 Mo at 2.79", "size_of_the_adatom's_moment_muB": 3.22}, "saddle of the easiest hop": {"place": "a bridge", "nearest_neighbours_A": "2 Mo at 2.37", "size_of_the_adatom's_moment_muB": 3.13}}, "RPBE": {"lowest site": {"place": "0.2 Å from a fourfold hollow", "nearest_neighbours_A": "1 Mo at 2.55, 1 Mo at 2.57, 2 Mo at 2.59, 1 Mo at 2.81", "size_of_the_adatom's_moment_muB": 2.8}, "saddle of the easiest hop": {"place": "a bridge", "nearest_neighbours_A": "2 Mo at 2.33", "size_of_the_adatom's_moment_muB": 2.72}}}, "clean_surface": {"work_function_eV": {"PBEsol": 4.1, "r²SCAN+rVV10": 4.1, "RPBE": 3.81}, "top_layer's_d_band_centre_from_the_Fermi_level_eV": {"PBEsol": {"Mo": -0.02}}, "largest_Hirshfeld_moment_of_an_atom_muB": {"PBEsol": 0.0, "r²SCAN+rVV10": 0.7, "RPBE": 0.0}}, "free_atom": {"moment_muB": {"PBEsol": 4.0, "r²SCAN+rVV10": 4.0, "RPBE": 4.0}}, "notes_on_the_results": {"doubts": ["The search in RPBE ended with a site or path that DFT hadn't converged and that might change a barrier.", "RPBE converged on a lower minimum than the one given, which the search's last paths don't include, so it may have missed a lower site.", "The separate search in r²SCAN+rVV10 gave a lower barrier for hopping in any other direction. Its saddle isn't quite PBEsol's, so the difference may be a missed path's, and not the functional's.", "At the saddle of the hop in another direction an atom far from the adatom has moved by 0.4 Å, so its energy probably depends on the cell's size.", "At the end of the exchange an atom far from the adatom has moved by 0.4 Å, so its energy probably depends on the cell's size.", "At the other site 1 an atom far from the adatom has moved by 0.4 Å, so its energy probably depends on the cell's size.", "For the lowest site, saddle of the hop in the easiest direction and saddle of the hop in another direction, the program warned in RPBE that it couldn't confirm the electronic state as the lowest.", "The clean slab is magnetic in r²SCAN+rVV10 (up to 0.70 μB on an atom), but not in PBEsol and RPBE. That magnetism may be an error of the functional, which its values then carry."]}, "run_times": ["r²SCAN+rVV10 relaxation of a bulk metal in the DFT code (1 atoms): 9 s on 8 vCPUs (AMD EPYC).", "r²SCAN+rVV10 relaxation of a clean slab (96 atoms): 3,451 s on 16 vCPUs (AMD EPYC).", "PBEsol relaxation of a bulk metal in the DFT code (1 atoms): 7 s on 8 vCPUs (AMD EPYC).", "PBEsol relaxation of a clean slab, 2 runs (96 atoms): 278 to 531 s each on 16 vCPUs (AMD EPYC).", "search for sites and paths on the learned potential PET-OMat-S v1.0.0 (97 atoms): 203 s on 8 vCPUs (Intel Xeon).", "PBEsol single points that steer the search in the DFT code, 9 runs (97 atoms): 12 to 25 s each on one H100.", "search for sites and paths on the learned potential PET-OMat-S v1.0.0, corrected to the DFT points so far, 15 runs (97 atoms): 236 to 2,264 s each on 8 vCPUs (AMD EPYC, Intel Xeon).", "search for sites and paths on the learned potential PET-OMat-S v1.0.0, corrected to the DFT points so far, 7 runs (97 atoms): 494 to 1,634 s each on 16 vCPUs (AMD EPYC, Intel Xeon).", "PBEsol points that settle a minimum, and its search for lower states, in the DFT code, 5 runs (97 atoms): 50 to 86 s each on one H100.", "PBEsol points that settle a saddle, and its search for lower states, in the DFT code, 6 runs (97 atoms): 60 to 292 s each on one H100.", "PBEsol single point of a clean slab, with the search for lower states, in the DFT code (96 atoms): 424 s on 16 vCPUs (AMD EPYC).", "PBEsol states of a free atom in the DFT code (1 atoms): 20 s on 8 vCPUs (AMD EPYC).", "PBEsol single points for the adatom's vibrations in the DFT code, 3 runs (97 atoms): 39 to 43 s each on one H100.", "r²SCAN+rVV10 single point of a clean slab, with the search for lower states, in the DFT code (96 atoms): 3,550 s on 16 vCPUs (Intel Xeon).", "r²SCAN+rVV10 states of a free atom in the DFT code (1 atoms): 74 s on 8 vCPUs (AMD EPYC).", "r²SCAN+rVV10 points that settle a saddle, and its search for lower states, in the DFT code, 10 runs (97 atoms): 144 to 394 s each on one H100.", "r²SCAN+rVV10 points that settle a minimum, and its search for lower states, in the DFT code, 6 runs (97 atoms): 116 to 246 s each on one H100.", "r²SCAN+rVV10 single points that steer the search in the DFT code, 9 runs (97 atoms): 81 to 162 s each on one H100.", "RPBE relaxation of a bulk metal in the DFT code (1 atoms): 7 s on 8 vCPUs (AMD EPYC).", "RPBE relaxation of a clean slab, 2 runs (96 atoms): 254 to 824 s each on 16 vCPUs (AMD EPYC).", "RPBE single point of a clean slab, with the search for lower states, in the DFT code (96 atoms): 613 s on 16 vCPUs (AMD EPYC).", "RPBE states of a free atom in the DFT code (1 atoms): 76 s on 8 vCPUs (AMD EPYC).", "RPBE points that settle a saddle, and its search for lower states, in the DFT code, 10 runs (97 atoms): 50 to 178 s each on one H100.", "RPBE points that settle a minimum, and its search for lower states, in the DFT code, 6 runs (97 atoms): 75 to 183 s each on one H100.", "RPBE single points that steer the search in the DFT code, 8 runs (97 atoms): 17 to 32 s each on one H100."]}